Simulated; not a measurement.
{"formula": "BaGd2Sc2O7", "space_group": "P4_2/mnm", "property": "orbital make-up of the electronic states", "method": {"name": "r²SCAN, with Löwdin's projections of the states", "program": "our DFT code", "known_error": "In our tests on 61 crystals, our DFT code and VASP agreed within 0.05 eV on a centre and 1 point on a share nine times in ten, but another choice of orbitals often changes a share by 10 to 60% of itself, and typically moves a centre by 0.1 eV, or by 0.3 for an early metal's d and 0.7 for a metal's p."}, "notes": ["Our DFT code projects the states on free atoms' orbitals, made orthogonal by Löwdin's method, and our own script averages over energy, so counts and shares are approximate.", "A shell's centre is the mean energy of the middle 80% of its filled states, over all its element's atoms, and its marks are the means around their 10% and 90% points. Its count includes its share of the bonds, so a formally empty shell has one too.", "What a shell has below the lowest energy that is counted, as in the 2s bands of N, O and F, is left out, so its count can be short.", "r²SCAN puts Gd's filled 4f states about 3 eV too high, and its empty ones too low.", "Energies are from the valence-band top, and states are counted down to −12 eV, or −17 for Ba 5p. A shell may have gaps between its marks, so its centre is a mean and needn't be a level. Weight in a distant band can pull a mark far out, and the centre too.", "The shares of the highest filled and the lowest empty state are means over any states that are degenerate with them. Those within 0.3 eV can differ, since a flatter band nearby can outweigh that state.", "The rest of the states lies in shells that aren't named, such as most elements' outer s, or in no orbital, as between the atoms. Most metals' empty p shells aren't projected on, so their neighbours' counts and shares take in part of that weight.", "The empty d shell of Ba is projected on for the shares, and not for the counts.", "The d shells of Ba, Gd and Sc are wide enough to take in part of the neighbours' states, so their weight in the filled states can be too high.", "These states are calculated without spin–orbit coupling, which would split Ba 5p and Gd 4f.", "The remaining notes are on the crystal's structure and ground state.", "The gap in r²SCAN is typically 20 to 30% too narrow, by our tests.", "r²SCAN can choose the wrong magnetic order, or give one to a crystal that really has none."], "caution": "The crystal's structure or ground state is in some doubt; see the notes after the results.", "structure": {"cell": {"a": 5.78, "c": 19.909}, "sites": [["Ba", "4f", 0.2387, 0.2387, 0], ["Gd", "8j", 0.2195, 0.2195, 0.1854], ["Sc", "8j", 0.2406, 0.2406, 0.3958], ["O", "4e", 0, 0, 0.0951], ["O", "4e", 0, 0, 0.3667], ["O", "4g", 0.2859, 0.7141, 0], ["O", "8h", 0, 0.5, 0.1171], ["O", "8j", 0.3207, 0.3207, 0.2876]], "relaxed_in": "r²SCAN", "starting_structure": "a calculated one from the Materials Project"}, "values": {"filled_shells": {"Ba 5p": {"electrons_per_atom": 5.9, "centre_eV": -10.68, "lower_mark_eV": -10.9, "upper_mark_eV": -9.7}, "Gd 5d": {"electrons_per_atom": 1.2, "centre_eV": -2.15, "lower_mark_eV": -3.2, "upper_mark_eV": -0.8}, "Gd 4f": {"electrons_per_atom": 7.1, "centre_eV": -2.3, "lower_mark_eV": -2.6, "upper_mark_eV": -1.6}, "Sc 3d": {"electrons_per_atom": 1.3, "centre_eV": -2.22, "lower_mark_eV": -3.2, "upper_mark_eV": -1.0}, "O 2p": {"electrons_per_atom": 5.0, "centre_eV": -1.59, "lower_mark_eV": -3.0, "upper_mark_eV": -0.4}}, "shares_within_0.3_eV_of_the_valence_band_top_percent": {"O 2p": 90, "Gd 4f": 3, "Gd 5d": 2, "Ba 5d": 1, "Sc 3d": 1, "the rest": 3}, "shares_within_0.3_eV_of_the_conduction_band_bottom_percent": {"Sc 3d": 40, "Gd 5d": 35, "Gd 4f": 18, "O 2p": 3, "Ba 5d": 1, "the rest": 2}, "shares_of_the_highest_filled_state_percent": {"O 2p": 90, "Gd 4f": 4, "Ba 5d": 1, "Gd 5d": 1, "Sc 3d": 1, "the rest": 3}, "shares_of_the_lowest_empty_state_percent": {"Sc 3d": 50, "Gd 5d": 39, "Gd 4f": 6, "Ba 5d": 2, "O 2p": 1, "the rest": 1}}, "ground_state": {"method": "r²SCAN", "program": "our DFT code", "energy_above_hull_meV_per_atom": 0, "magnetic_order": "antiferromagnetic", "kind_of_order_is_decided_in_this_method": false}, "notes_on_the_results": {"notes": ["The highest energy at which Ba 5p holds most of the states is −10.37 eV, and the next band begins 6.75 eV above that.", "The remaining notes are on the crystal's structure and ground state.", "The magnetic order is undecided, since the lowest states are too close to rank with confidence.", "The gap depends on the order: in r²SCAN and on the same k-points, another state, with a net moment of 3.5 μB per formula unit, has a gap that is 0.07 eV narrower."]}, "run_times": {"this_property": ["Our DFT code, r²SCAN single point with density of states, 2 runs (48 atoms, 75 k-points, 300-point k-mesh for the density of states, spin-polarised): 7.8 to 7.9 min each on 16 vCPUs (AMD EPYC).", "Of these, the runs added for the analysis of the shells (methods run: r²SCAN) used 2.1 vCPU-hours.", "Of these, the runs added for the analysis of the band edges (methods run: r²SCAN) used 2.1 vCPU-hours.", "A calculation may also rest on runs that weren't added for it."]}}